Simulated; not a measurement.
{"formula": "Sr2MnTaO6", "space_group": "I4/mmm", "property": "Bader charges", "method": {"name": "r²SCAN+U (U = 1.7 eV on Mn), with Bader's analysis of the density", "program": "our DFT code", "known_error": "In our tests on over 100 crystals, our DFT code's and VASP's mean charges of an element differed by 0.01 e in the median, and by about 0.3 e at most, in perchlorates, where our DFT code's match a calculation with all the electrons."}, "notes": ["Sites are numbered by element in the order of the structure's list, and are given only where an element's atoms differ by 0.05 e or more.", "A Bader charge is not an oxidation state: in a salt it's usually smaller, and in an alloy it also counts how the atoms share the space.", "Our own script averages the atoms' charges, and gives any maximum of the density on a bond between two like atoms of a non-metal or metalloid to those atoms.", "The values leave out spin–orbit coupling.", "The remaining notes are on the crystal's structure and ground state.", "In our tests on oxides, the gap in r²SCAN with a U missed measured ones by 0.5 eV on average, and was about as often too wide as too narrow.", "r²SCAN+U can choose the wrong magnetic order, or give one to a crystal that really has none."], "structure": {"cell": {"a": 5.502, "c": 8.318}, "sites": [["Sr", "4d", 0, 0.5, 0.25], ["Mn", "2a", 0, 0, 0], ["Ta", "2b", 0, 0, 0.5], ["O", "4e", 0, 0, 0.2637], ["O", "8h", 0.2461, 0.2461, 0]], "relaxed_in": "r²SCAN+U (U = 1.7 eV on Mn)", "starting_structure": "a calculated one from the Materials Project"}, "values": {"mean_charges_e": {"Sr": 1.64, "Mn": 1.88, "Ta": 2.97, "O": -1.36}, "charges_of_unlike_sites_e": {"O1": -1.39, "O2": -1.34}, "mean_basin_volumes_Å3": {"Sr": 16.1, "Mn": 7.5, "Ta": 8.7, "O": 12.9}}, "ground_state": {"method": "r²SCAN+U", "program": "our DFT code", "energy_above_hull_meV_per_atom": 7, "magnetic_order": "antiferromagnetic"}, "notes_on_the_results": {"notes": ["The remaining notes are on the crystal's structure and ground state.", "The crystal lies 7 meV per atom above another structure of this formula, one from OQMD in space group P2_1/c."]}, "run_times": {"this_property": ["Our DFT code, r²SCAN+U single point with Bader charges (20 atoms, 216 k-points, spin-polarised): 39 s on 16 vCPUs (AMD EPYC)."]}}